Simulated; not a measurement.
{"formula": "ScPt4In3", "space_group": "I4/mmm", "property": "plasma frequency and Fermi velocity", "method": {"name": "r²SCAN", "program": "The DFT code and BoltzTraP2 26.3.1", "known_error": "In our tests on 28 metals, its plasma frequencies missed the measured ones by 13% in the median and were mostly too high, most of all in the magnets Fe and FeSn, at 1.7 and 2.6 times the measured."}, "notes": ["BoltzTraP2 interpolated the bands from 338 irreducible k-points. The sums over the Fermi surface are at 300 K, without spin–orbit coupling. The plasma frequency is Drude's, unscreened. All electrons are taken to have one mean free path λ, which isn't calculated. Correlations that make electrons heavier are left out."], "structure": {"cell": {"a": 4.558, "c": 13.568}, "sites": [["Sc", "2a", 0, 0, 0], ["Pt", "8g", 0, 0.5, 0.1237], ["In", "2b", 0, 0, 0.5], ["In", "4e", 0, 0, 0.2499]], "relaxed_in": "r²SCAN", "starting_structure": "a calculated one from the Alexandria database"}, "values": {"plasma_frequency_eV": 5.2, "rms_fermi_velocity_1e5_m_per_s": 8.02, "resistivity_times_mean_free_path_1e-16_ohm_m2": 15.1, "lowest_plasma_frequency_eV": 3.03, "highest_plasma_frequency_eV": 6.0, "resistivity_times_mean_free_path_along_best_axis_1e-16_ohm_m2": 11.5, "resistivity_times_mean_free_path_along_worst_axis_1e-16_ohm_m2": 38.9}, "ground_state": {"method": "r²SCAN", "program": "dft", "energy_above_hull_meV_per_atom": 101, "magnetic_order": "none"}, "notes_on_the_results": {"notes": ["The plasma frequency is 6.00 eV in the ab plane and 3.03 along c, with a root mean square of 5.20. On their own k-mesh, these sums have 0.28 states per eV and atom at the Fermi level.", "The resistivity times λ is 11.5 × 10⁻¹⁶ Ω m² in the ab plane and 38.9 along c, with a harmonic mean of 15.1."]}, "run_times": {"this_property": ["r²SCAN single point with band energies, 2 runs (8 atoms, 288 k-points): 13 s (bands at 60 k-points) and 17 s (bands at 153 k-points) on 4 vCPUs (AMD EPYC).", "r²SCAN single point with band energies, 3 runs (8 atoms, 288 k-points): from 8 s (bands at 338 k-points) to 15 s (bands at 320 k-points) on 16 vCPUs (AMD EPYC), summing to 38 s.", "BoltzTraP2, band interpolation and Boltzmann transport, 3 runs (8 atoms): from 11 s (5 bands, 60 irreducible k-points) to 12 s (6 bands, 338 irreducible k-points) on 4 vCPUs (AMD EPYC), summing to 35 s.", "Together these used 14 vCPU-minutes."]}}